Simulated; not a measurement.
{"formula": "LiPuHfS4", "space_group": "Imma", "property": "orbital make-up of the electronic states", "method": {"name": "r²SCAN, with Löwdin's projections of the states", "program": "our DFT code", "known_error": "In our tests on 61 crystals, our DFT code and VASP agreed within 0.05 eV on a centre and 1 point on a share nine times in ten, but another choice of orbitals often changes a share by 10 to 60% of itself, and typically moves a centre by 0.1 eV, or by 0.3 for an early metal's d and 0.7 for a metal's p."}, "notes": ["Our DFT code projects the states on free atoms' orbitals, made orthogonal by Löwdin's method, and our own script averages over energy, so counts and shares are approximate.", "A shell's centre is the mean energy of the middle 80% of its filled states, over all its element's atoms, and its marks are the means around their 10% and 90% points. Its count includes its share of the bonds, so a formally empty shell has one too.", "In reality the 5f states of Pu are much changed by spin–orbit coupling and by correlation, which are left out, so their figures are only a rough guide.", "The shares of the highest filled and the lowest empty state are means over any states that are degenerate with them. Those within 0.3 eV can differ, since a flatter band nearby can outweigh that state.", "The rest of the states lies in shells that aren't named, such as most elements' outer s, or in no orbital, as between the atoms. Most metals' empty p shells aren't projected on, so their neighbours' counts and shares take in part of that weight.", "The d shell of Pu is wide enough to take in part of the neighbours' states, so its weight in the filled states can be too high.", "These states are calculated without spin–orbit coupling, which would split Hf 5d, and could mix or swap the make-up of the band edges.", "The remaining notes are on the crystal's structure and ground state.", "A partly filled 5f shell has several states in r²SCAN, and a calculation can end in one that is up to 0.1 eV per atom above the lowest, with another gap and another ranking of the magnetic orders.", "r²SCAN puts the filled 5f levels of plutonium too high and the empty ones too low, so the real gap may be much wider than r²SCAN's.", "With spin–orbit coupling a gap in r²SCAN is usually too narrow, so it needn't be nearer the real one than the gap without.", "r²SCAN can choose the wrong magnetic order, or give one to a crystal that really has none."], "caution": "The crystal's structure or ground state is in some doubt; see the notes after the results.", "structure": {"cell": {"a": 7.473, "b": 8.096, "c": 11.077}, "sites": [["Li", "4e", 0, 0.25, 0.6219], ["Pu", "4a", 0, 0, 0], ["Hf", "4c", 0.25, 0.25, 0.25], ["S", "8h", 0, 0.031, 0.2511], ["S", "8i", 0.2489, 0.25, 0.0211]], "relaxed_in": "r²SCAN", "starting_structure": "a calculated one from the Alexandria database"}, "values": {"filled_shells": {"Pu 6d": {"electrons_per_atom": 2.0, "centre_eV": null, "lower_mark_eV": null, "upper_mark_eV": -2.7}, "Pu 5f": {"electrons_per_atom": 5.3, "centre_eV": -0.95, "lower_mark_eV": -2.5, "upper_mark_eV": -0.1}, "Hf 5d": {"electrons_per_atom": 2.5, "centre_eV": null, "lower_mark_eV": null, "upper_mark_eV": -2.8}, "S 3p": {"electrons_per_atom": 4.7, "centre_eV": -3.52, "lower_mark_eV": -4.9, "upper_mark_eV": -2.3}}, "shares_within_0.3_eV_of_the_valence_band_top_percent": {"Pu 5f": 94, "Hf 5d": 3, "S 3p": 2, "Pu 6d": 1, "the rest": 1}, "shares_within_0.3_eV_of_the_conduction_band_bottom_percent": {"Hf 5d": 49, "Pu 5f": 24, "Pu 6d": 16, "S 3p": 6, "the rest": 4}, "shares_of_the_highest_filled_state_percent": {"Pu 5f": 89, "S 3p": 10, "the rest": 1}, "shares_of_the_lowest_empty_state_percent": {"Hf 5d": 64, "Pu 6d": 28, "S 3p": 4, "the rest": 4}, "other_spins_edge_below_the_valence_band_top_eV": 1.82, "other_spins_edge_above_the_conduction_band_bottom_eV": 0.19, "top_and_bottom_have_opposite_spins": false}, "ground_state": {"method": "r²SCAN", "program": "our DFT code", "energy_above_hull_meV_per_atom": 29, "magnetic_order": "ferromagnetic", "kind_of_order_is_decided_in_this_method": false}, "notes_on_the_results": {"notes": ["Part of Pu 6d lies far down, among the s bands, which pull its lower mark down to −13.3 eV, and can pull its centre too, which comes out at −5.82 eV, so neither is given as a value.", "Part of Hf 5d lies far down, among the s bands, which pull its lower mark down to −12.2 eV, and can pull its centre too, which comes out at −4.86 eV, so neither is given as a value.", "Energies are from the valence-band top, and states are counted down to −12 eV, or −17 for Pu 6d, Hf 5d and S 3p. A shell may have gaps between its marks, so its centre is a mean and needn't be a level. Weight in a distant band can pull a mark far out, and the centre too.", "The remaining notes are on the crystal's structure and ground state.", "The ground state's moments on plutonium are the spins alone, without the orbital moments that spin–orbit coupling brings. The real moments on plutonium, and their order, may be quite different, or they may vanish.", "The magnetic order is undecided, since the lowest states are too close to rank with confidence.", "The gap depends on the order: in r²SCAN and on the same k-points, another state, with opposed spins and no net moment, has a gap that is 0.16 eV wider."]}, "run_times": {"this_property": ["Our DFT code, r²SCAN single point with density of states (14 atoms, 6×6×6 k-mesh, 10×10×10 k-mesh for the density of states, spin-polarised): 2.6 min on 16 vCPUs (Intel Xeon)."]}}